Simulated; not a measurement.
{"step": "Rh(acac)(CO)2* → Rh(CH3C(O)CHC(CH2)O)(CO)2* + H*", "abbreviations": {"acac": "acetylacetonate, C5H7O2"}, "face": "Rh(211)", "about": "Part of a network of reactions for the thermal atomic layer deposition of Rh on itself. The slab was cut from the crystal at rev-vdW-DF2's lattice (a = 3.811 Å), and is 8.4 Å thick, with its lowest 50% of atoms held. It has (111) terraces three atoms wide, between (100) steps. In rev-vdW-DF2's tests of this slab with Cl, CO and an adatom, a finer k-mesh than the energies' moved an energy of adsorption by up to 0.02 eV (1.3%), a wider cell (where the site was the same) by 0.006 eV (0.4%), and more held layers by 0.03 eV (1.7%), where the percentages are of those energies' mean size. The clean slab has no moment in rev-vdW-DF2, but r²SCAN+rVV10 has a magnetic state that is 2 meV an atom lower, which isn't used.", "method": "Plane-wave PAW DFT in our DFT code. rev-vdW-DF2 made the structures and vibrations, from starts that learned potentials proposed, and r²SCAN+rVV10, optB88-vdW and RPBE are single points on those structures. optB88-vdW is close kin to rev-vdW-DF2, so their agreement shows little, and RPBE has no dispersion, so it binds large fragments too weakly. A star marks what is adsorbed. Each fragment is alone in its cell on a clean face, where a film that grows is crowded and rough. Energies are electronic, with no zero-point energy unless they say so. The slab is Rh120, with its lowest 60 atoms held, in a cell of 1.78 nm² by 25 Å, with a dipole correction. Its k-mesh is 2×2 shifted for structures and 2×2 shifted for energies, which are extrapolated from a Gaussian smearing of 0.2 eV. Each energy had a search for lower electronic states. rev-vdW-DF2's also tested for a magnet, and the other methods have spin only where it found one. Wavenumbers are with the slab held still, so by the reduced mass the stretch of a bond to one of its atoms is too low, by up to about half where that atom is much the lighter. Reactants and products are each at their lowest found, and apart, from runs that aren't among those timed here. For a metal complex that any cycle doses, a whole silane, H2, O2, O3 and N2O, that is only among the forms in which it lands from the gas. Free molecules and solids were relaxed in rev-vdW-DF2 too, in cells and meshes of their own, and each method has one cutoff for them and the slab. Atoms count as bonded within 1.22 times the sum of their covalent radii plus 0.1 Å, and hollows of different stacking aren't told apart.", "search": "The learned potential PET-MAD began 18 scans and 40 guesses with the bonds half made, and refined the lowest, which it also tried at 24 other places. Another learned potential climbed from 32 copies of the lowest tops. DFT tried 4 of the lowest paths, and a lower one may exist. Moves between sites and conformers are taken to be faster than the step. One calculator jumped between all these structures, which is the likely cause of any warning on its trajectory's energy.", "known_errors": ["Against 15 barriers of small molecules on Ru, Rh, Ir and NiAl, derived from measurements (three are those of functionals that match molecular beams, one of them RPBE), the mean absolute error was 0.41 eV (46% of the mean size) in rev-vdW-DF2, 0.50 (55%) in r²SCAN+rVV10, 0.35 (39%) in optB88-vdW and 0.16 (18%) in RPBE. On average rev-vdW-DF2 put the 7 from the gas 0.56 eV (77%) too low, the 5 splittings on the surface 0.29 eV (31%) too low and the 3 recombinations 0.28 eV (22%) too high. In rev-vdW-DF2, 29 differences between them of over 0.2 eV (0.87 on average) were 58% off, and 86% had the right sign. So rev-vdW-DF2 missed our pass mark (0.2 eV and 25%, with differences under 50% off and 85% right in sign). RPBE met it. Trends between faces are barely tested. No measured case had a halogen, a precursor or a large ligand, or was on Mo or a silicide.", "In all 26 whole reactions that were checked against tabulated enthalpies (of metal halides, carbonyls and RuO₄), all four methods put the way from the gaseous precursor to the film too far uphill, by a mean 1.6 to 1.9 eV a molecule (47% to 57% of the mean size). Their spread doesn't show this error, and how it's shared among the steps is unknown.", "A random 162 steps were searched again on PET-MAD alone, about three times as hard and from another seed. In rev-vdW-DF2 its top was over 0.1 eV lower (about 14% of a typical barrier) in 24, and that much higher in 11. Only 10 of the lower ones were converged saddles that lead to the products, and those were at most 0.5 eV lower.", "As a test of the program alone, VASP made r²SCAN+rVV10 single points on the same structures for 1099 steps of smaller fragments without spin. Its barriers differed from our DFT code's by a mean 0.004 eV (0.6% of their mean size), and by at most 0.03."], "outcome": "The top is a saddle that was converged on DFT's forces, with a negative curvature along its mode. DFT relaxations from its two sides gave the structures before and after it. Those could stop at 0.05 eV/Å, so either may be a shelf and no true minimum.", "top_above_the_reactants_eV": {"rev-vdW-DF2": 0.53, "r²SCAN+rVV10": 0.47, "optB88-vdW": 0.67, "RPBE": 0.84, "range": "0.37 eV, 59% of their mean size (0.20 eV without RPBE)"}, "top_above_the_free_molecule_eV": {"rev-vdW-DF2": -3.59, "r²SCAN+rVV10": -4.3, "optB88-vdW": -3.4, "RPBE": -0.84, "range": "3.46 eV, 114% of their mean size (0.90 eV without RPBE)", "signs": "agree"}, "reaction_energy_eV": {"rev-vdW-DF2": -0.28, "r²SCAN+rVV10": -0.4, "optB88-vdW": -0.18, "RPBE": 0.03, "range": "0.43 eV, 193% of their mean size (0.22 eV without RPBE)", "signs": "too near zero to tell"}, "rates": {"about": "By transition-state theory, at kT/h over the highest in free energy of the top and the two sides, with no tunnelling, diffusion or count of equivalent paths. Where two fragments meet, a constant is per site, and is to be multiplied by both coverages. The adsorbate's atoms vibrate harmonically on a rigid slab, with imaginary modes and those under 50 cm⁻¹ raised to that, which understates the entropy of what is loosely bound.", "°C": [200, 300, 400], "forward": {"rev-vdW-DF2_zero_point_change_to_the_top_eV": -0.15, "rev-vdW-DF2_prefactor_over_the_top_at_300_°C_per_s": "1.4e+12", "log10_rate_constant_per_s": {"rev-vdW-DF2": [8.1, 8.8, 9.3], "r²SCAN+rVV10": [8.7, 9.3, 9.8], "optB88-vdW": [6.5, 7.5, 8.2], "RPBE": [4.7, 6.1, 7.0], "range": [4.0, 3.2, 2.8], "range_without_RPBE": [2.2, 1.8, 1.6]}}, "backward": {"rev-vdW-DF2_zero_point_change_to_the_top_eV": -0.02, "rev-vdW-DF2_prefactor_over_the_top_at_300_°C_per_s": "9.4e+12", "log10_rate_constant_per_s": {"rev-vdW-DF2": [4.5, 6.0, 7.1], "r²SCAN+rVV10": [3.8, 5.4, 6.6], "optB88-vdW": [4.1, 5.7, 6.8], "RPBE": [4.4, 6.0, 7.0], "range": [0.7, 0.6, 0.5], "range_without_RPBE": [0.7, 0.6, 0.5]}}, "from_the_gas": {"about": "Of an ideal gas that is trapped at every collision, and then either leaves or takes this step, on 15 sites a nm².", "collisions_per_site_and_s_at_10_Pa": [5000.0, 4600.0, 4200.0], "log10_chance_per_collision": {"rev-vdW-DF2": [0.0, 0.0, 0.0], "r²SCAN+rVV10": [0.0, 0.0, 0.0], "optB88-vdW": [0.0, 0.0, 0.0], "RPBE": [0.0, 0.0, 0.0], "range": [0.0, 0.0, 0.0], "range_without_RPBE": [0.0, 0.0, 0.0]}}}, "in_rev-vdW-DF2": {"apart": {"Rh(acac)(CO)2*": "Rh to 5 Rh; C to 1 Rh (×4); O to 1 Rh", "Rh(CH3C(O)CHC(CH2)O)(CO)2*": "Rh to 5 Rh; C to 1 Rh (×5); O to 1 Rh (×2)", "H*": "H to 2 Rh"}, "along_the_path": {"before": {"eV_against_the_top_on_the_structures_mesh": -0.52, "parting_C2–H4_Å": 1.11, "bonded": "Rh to 5 Rh; C to 1 Rh (×4); O to 1 Rh"}, "top": {"eV_against_the_top_on_the_structures_mesh": 0.0, "parting_C2–H4_Å": 1.47, "bonded": "Rh to 5 Rh; C to 1 Rh (×5); H to 1 Rh; O to 1 Rh (×2)"}, "after": {"eV_against_the_top_on_the_structures_mesh": -0.57, "parting_C2–H4_Å": 2.41, "bonded": "Rh to 5 Rh; C to 1 Rh (×5); H to 3 Rh; O to 1 Rh (×2)"}}, "at_the_top": {"bonds_to_the_slab_Å": {"Rh1–Rh(s)": [2.67, 2.71, 2.76, 2.78, 2.86], "C2–Rh(s)": [2.27], "H4–Rh(s)": [1.66], "O7–Rh(s)": [2.31], "C8–Rh(s)": [2.13], "C10–Rh(s)": [2.34], "O15–Rh(s)": [2.01], "C16–Rh(s)": [1.96], "C18–Rh(s)": [1.97]}, "own_bonds_Å": {"C2–C6": 1.47, "Rh1–O7": 2.12, "C6–O7": 1.31, "C6–C8": 1.46, "C8–C10": 1.45, "C10–C11": 1.51, "C10–O15": 1.31, "Rh1–C16": 2.01, "C16–O17": 1.18, "Rh1–C18": 2.01, "C18–O19": 1.18}, "bader_charge_e": -0.74, "bader_charges_e": {"Rh1": 0.39, "C2": -0.11, "C6": 0.68, "O7": -1.06, "C8": -0.1, "C10": 0.66, "C11": 0.03, "O15": -1.01, "C16": 0.83, "O17": -1.07, "C18": 0.81, "O19": -1.08}, "work_function_eV": {"clean": 5.14, "with_it": 5.19}, "d_band_centre_of_the_bonded_atoms_when_clean_eV": -1.74, "largest_move_of_a_slab_atom_Å": 0.19, "wavenumbers_cm-1": "871i 40 58 66 78 82 100 112 134 144 174 178 190 203 248 297 304 315 337 347 352 368 377 388 393 404 431 491 540 600 645 796 844 881 896 984 991 1057 1084 1133 1202 1287 1324 1347 1393 1406 1412 1427 1723 1784 1808 2932 2995 2997 3030 3037 3067", "structure_Å": "Rh1 0.00 0.00 0.98; C2 2.36 -2.40 1.69; H3 3.03 -3.14 2.14; H4 1.87 -3.12 0.51; H5 1.34 -2.47 2.08; C6 2.86 -1.01 1.73; O7 2.03 -0.01 1.59; C8 4.26 -0.77 2.07; H9 4.79 -1.62 2.49; C10 4.94 0.51 2.15; C11 6.34 0.54 2.71; H12 6.29 0.87 3.76; H13 6.94 1.27 2.15; H14 6.83 -0.44 2.67; O15 4.35 1.67 2.01; C16 -1.30 1.38 1.67; O17 -1.27 2.04 2.64; C18 -0.96 -1.54 1.86; O19 -0.97 -2.00 2.95; Rh(s) -0.12 1.34 -1.43; Rh(s) 0.41 -1.34 -1.42; Rh(s) 2.30 0.45 -0.65; Rh(s) -2.33 0.92 0.07; Rh(s) -1.80 -1.82 0.10; Rh(s) 2.84 -2.26 -0.53; Rh(s) 4.82 -0.47 0.03; Rh(s) 4.19 2.18 0.07"}}, "notes": ["Whatever has over nine atoms other than H is in a wider cell than the rest. Each energy is taken against its own cell's clean slab."], "run_times": ["a search for a fragment's poses with the learned potential PET-MAD (139 atoms): 3,002 s on 16 vCPUs (Intel Xeon).", "a search for a step's saddles with the learned potential PET-MAD (139 atoms): 1,036 s on 16 vCPUs (AMD EPYC).", "rev-vdW-DF2 search for a saddle and its ends in our DFT code, with the learned potential PET-MAD choosing the steps, 2 runs (139 atoms): 1,571 to 2,742 s each on 16 vCPUs (AMD EPYC).", "rev-vdW-DF2 relaxation of a slab in our DFT code (120 atoms): 124 s on 16 vCPUs (AMD EPYC).", "rev-vdW-DF2 single point on a slab in our DFT code, with a search for lower electronic states, 3 runs (120 to 139 atoms): 351 to 678 s each on 16 vCPUs (AMD EPYC, Intel Xeon).", "r²SCAN+rVV10 single point on a slab in our DFT code, with a search for lower electronic states, 2 runs (120 to 139 atoms): 295 to 345 s each on 16 vCPUs (AMD EPYC).", "optB88-vdW single point on a slab in our DFT code, with a search for lower electronic states, 2 runs (120 to 139 atoms): 85 to 152 s each on 16 vCPUs (AMD EPYC).", "RPBE single point on a slab in our DFT code, with a search for lower electronic states, 2 runs (120 to 139 atoms): 93 to 174 s each on 16 vCPUs (AMD EPYC, Intel Xeon).", "searches for saddles and their ends with a learned potential, and not DFT (139 atoms): 62 s on one shared H100.", "rev-vdW-DF2 force constants of an adsorbate by finite differences in our DFT code, 4 runs (139 atoms): 1,405 to 4,066 s each on 16 vCPUs (AMD EPYC, Intel Xeon)."]}